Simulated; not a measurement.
{"material": "amorphous Ho₀.₉Ca₀.₁O₁.₄₅ on GaN", "family": "amorphous insulators on GaN and silicon carbide", "design": {"channel": "GaN", "host": "Ho", "guest": "Ca", "share": 0.1, "nitrogen": 0}, "what": "one cell of amorphous Ho₀.₉Ca₀.₁O₁.₄₅", "formula": "Ca4Ho36O58", "method": "Quenched from the melt with the learned potential PET-MAD, which also gave the vibrations, and relaxed with its cell in r²SCAN (our DFT code). The gap with vibrations is from one snapshot, so its difference from the gap at rest is noisy. A gap is at Γ. It passes over one filled level for every 20 anions, and up to as many empty ones that are spread over fewer than ten atoms. The optical permittivity is from r²SCAN in VASP.", "check_against_measurements": {"summary": "Barriers for holes were compared with 18 photoemission values from three groups, mostly of simple oxides on GaN. A change of insulator within one group's values was 0.63 eV off, against 1.03 eV for predicting no change, but among the metal oxides alone it was hardly better than predicting no change. Barriers for electrons failed the same check (1.6 eV off, no better than no change), and oxynitrides, the interface's own dipole and the other properties are unchecked.", "properties": {"barrier for holes": {"bar": "missed, with an error in a change of 0.63 eV, where 0.5 was allowed and predicting no change gives 1.03", "least_change_taken_as_resolved": "0.65 eV"}}, "failed": {"barrier for electrons": "an error in a change of 1.63 eV, against a bar of 0.50 and 1.60 for predicting no change"}}, "known_limit": "Against 12 measured cases on GaN and SiC, ten of this method's conduction edges were within about 0.8 eV, as often high as low. MgO's was about 3 eV too low, and that of an oxide of Al and Ti 1.5 eV too high. So a change in the barrier for electrons between insulators was no better than predicting none. Where our DFT code holds a lanthanide's 4f shell in the core, it uses pslibrary's PAW files with an added f projector. That projector was set by agreement with VASP, so a repeat in VASP isn't wholly independent.", "caveats": ["The learned potential treated Ho as Y. DFT has Ho with its 4f shell in the core, so the edges leave out any 4f levels.", "By our own rule, a cell is partly crystallised if its cations' strongest Bragg peak is over half a perfect crystal's. Glassy ones have 0.15 to 0.4 of it, and some lie between.", "The hybrid's gaps of these glasses can miss those of real films by about 2 eV either way. Silica's is 9.9 eV against a measured 8.9 (Afanas'ev and Stesmans, 2000), and MgO's barriers on GaN are 2.3 eV for holes and 0.1 for electrons, against a measured 1.2 and 2.8 (Supardan and colleagues, 2019)."], "quench_ps": 13.8, "partly_crystallised": false, "density_g_cm3": 8.224, "optical_permittivity_zz": 3.761, "gap_ev": {"r2scan": 3.975, "hse06": 4.972, "dielectric_dependent_pbe0": 5.845, "dielectric_dependent_pbe0_with_vibrations": 5.417}, "cations": {"Ca": {"anions_around": 5.75, "median_bond_angstrom": 2.339}, "Ho": {"anions_around": 6.278, "median_bond_angstrom": 2.27}}, "largest_force_left_ev_angstrom": 0.037, "structure_from_learned_potential": {"lattice_angstrom": [[11.424, 0.0, 0.0], [0.0, 11.424, 0.0], [0.0, 0.0, 11.424]], "sites_fractional": [["Ca", 0.4876, 0.1647, 0.165], ["O", 0.8855, 0.7584, 0.8537], ["O", 0.6503, 0.0821, 0.7962], ["Ho", 0.1471, 0.8492, 0.3352], ["Ho", 0.2165, 0.117, 0.2036], ["Ho", 0.1804, 0.3749, 0.3736], ["Ho", 0.9068, 0.3924, 0.8288], ["Ho", 0.0715, 0.6127, 0.5828], ["O", 0.4882, 0.554, 0.5076], ["O", 0.4071, 0.9917, 0.8101], ["O", 0.2067, 0.7663, 0.7061], ["Ho", 0.4208, 0.2227, 0.5038], ["O", 0.4409, 0.8197, 0.5592], ["Ho", 0.4693, 0.6978, 0.1859], ["O", 0.8786, 0.2098, 0.4976], ["Ho", 0.7946, 0.6652, 0.6996], ["Ho", 0.2968, 0.939, 0.6679], ["O", 0.8259, 0.6657, 0.1454], ["Ho", 0.6256, 0.6907, 0.4569], ["Ho", 0.4412, 0.9509, 0.398], ["O", 0.1107, 0.4404, 0.1861], ["O", 0.0563, 0.9331, 0.9257], ["Ho", 0.7136, 0.2135, 0.0201], ["O", 0.0793, 0.2214, 0.3182], ["Ho", 0.9638, 0.7532, 0.0343], ["Ho", 0.9518, 0.3249, 0.1894], ["O", 0.133, 0.0278, 0.6901], ["O", 0.4294, 0.7823, 0.0103], ["Ho", 0.0654, 0.1267, 0.5037], ["Ho", 0.5187, 0.4386, 0.344], ["Ca", 0.2324, 0.8748, 0.0437], ["O", 0.2943, 0.7725, 0.2209], ["Ho", 0.788, 0.9462, 0.8888], ["O", 0.3587, 0.0259, 0.0941], ["Ho", 0.0299, 0.8612, 0.7445], ["Ho", 0.3371, 0.6565, 0.565], ["O", 0.1945, 0.6928, 0.4524], ["Ho", 0.4484, 0.415, 0.064], ["O", 0.2402, 0.2213, 0.859], ["O", 0.3215, 0.2729, 0.1256], ["Ho", 0.8463, 0.9007, 0.5022], ["O", 0.569, 0.5747, 0.0412], ["O", 0.8127, 0.9876, 0.3136], ["O", 0.3015, 0.501, 0.9812], ["O", 0.6219, 0.8421, 0.855], ["Ho", 0.721, 0.5037, 0.1405], ["Ho", 0.8573, 0.4063, 0.5227], ["O", 0.067, 0.1935, 0.0674], ["O", 0.8655, 0.1185, 0.9446], ["O", 0.7574, 0.3431, 0.6975], ["O", 0.0286, 0.9475, 0.4587], ["O", 0.5272, 0.1113, 0.35], ["Ho", 0.1853, 0.3415, 0.0094], ["O", 0.4315, 0.0478, 0.5779], ["Ho", 0.7189, 0.1522, 0.3763], ["Ho", 0.0613, 0.1162, 0.8641], ["O", 0.8132, 0.1936, 0.1935], ["O", 0.5586, 0.8274, 0.3055], ["O", 0.0224, 0.4883, 0.447], ["O", 0.051, 0.7105, 0.2266], ["O", 0.6154, 0.5962, 0.2838], ["O", 0.6086, 0.3153, 0.4728], ["O", 0.8015, 0.754, 0.3802], ["O", 0.3623, 0.3338, 0.3652], ["O", 0.6337, 0.0417, 0.0718], ["Ho", 0.2064, 0.6072, 0.1538], ["O", 0.6269, 0.5766, 0.7619], ["Ho", 0.4976, 0.9554, 0.9752], ["Ca", 0.1828, 0.3394, 0.7068], ["O", 0.6966, 0.8018, 0.6016], ["Ho", 0.9177, 0.6165, 0.3168], ["O", 0.0841, 0.4332, 0.8729], ["Ho", 0.43, 0.19, 0.819], ["O", 0.8404, 0.4427, 0.2904], ["O", 0.8286, 0.3835, 0.0182], ["O", 0.7036, 0.0422, 0.5429], ["Ho", 0.5386, 0.6765, 0.8908], ["O", 0.2279, 0.5261, 0.657], ["O", 0.7353, 0.5502, 0.5357], ["Ho", 0.5934, 0.4329, 0.6379], ["O", 0.1425, 0.7002, 0.9995], ["O", 0.9302, 0.5164, 0.6827], ["O", 0.8431, 0.8969, 0.071], ["O", 0.8815, 0.9823, 0.7167], ["Ho", 0.7363, 0.8436, 0.2236], ["O", 0.2645, 0.0119, 0.3694], ["O", 0.4426, 0.3104, 0.6769], ["Ca", 0.1966, 0.5956, 0.8472], ["O", 0.1022, 0.9642, 0.1793], ["O", 0.945, 0.7535, 0.6039], ["Ho", 0.5844, 0.9468, 0.6695], ["O", 0.9827, 0.2403, 0.7363], ["O", 0.2065, 0.256, 0.5305], ["Ho", 0.9327, 0.0482, 0.1384], ["O", 0.5941, 0.3497, 0.1818], ["O", 0.3821, 0.5319, 0.2173], ["Ho", 0.7976, 0.1546, 0.6782], ["O", 0.527, 0.2629, 0.9616]]}, "structure_after_r2scan": {"lattice_angstrom": [[11.407, -0.005, 0.366], [-0.005, 11.469, 0.052], [0.366, 0.052, 10.855]], "sites_fractional": [["Ca", 0.4794, 0.1849, 0.1937], ["O", 0.8831, 0.765, 0.8274], ["O", 0.6499, 0.0836, 0.7994], ["Ho", 0.1327, 0.8586, 0.3738], ["Ho", 0.2053, 0.0991, 0.2022], ["Ho", 0.2468, 0.3584, 0.3252], ["Ho", 0.9162, 0.3856, 0.8085], ["Ho", 0.0542, 0.6028, 0.5407], ["O", 0.4885, 0.5567, 0.5104], ["O", 0.3621, 0.9871, 0.8724], ["O", 0.3501, 0.7246, 0.7634], ["Ho", 0.4368, 0.2164, 0.5114], ["O", 0.4472, 0.8413, 0.5401], ["Ho", 0.4562, 0.6806, 0.1949], ["O", 0.8771, 0.2249, 0.4623], ["Ho", 0.7867, 0.6679, 0.6892], ["Ho", 0.3031, 0.9254, 0.6926], ["O", 0.8572, 0.6473, 0.1258], ["Ho", 0.6079, 0.7109, 0.451], ["Ho", 0.415, 0.9405, 0.3575], ["O", 0.1048, 0.4344, 0.1786], ["O", 0.0837, 0.906, 0.8829], ["Ho", 0.7138, 0.2203, 0.0186], ["O", 0.1043, 0.2197, 0.3229], ["Ho", 0.9683, 0.7557, 0.9946], ["Ho", 0.9573, 0.3282, 0.2676], ["O", 0.1494, 0.0293, 0.6745], ["O", 0.4203, 0.7869, 0.0362], ["Ho", 0.0916, 0.1396, 0.5135], ["Ho", 0.582, 0.4359, 0.3505], ["Ca", 0.2325, 0.8728, 0.0165], ["O", 0.2984, 0.7585, 0.3055], ["Ho", 0.7778, 0.9495, 0.8841], ["O", 0.3775, 0.0144, 0.1606], ["Ho", 0.0228, 0.8718, 0.686], ["Ho", 0.3389, 0.673, 0.5718], ["O", 0.1793, 0.7879, 0.5737], ["Ho", 0.4425, 0.4108, 0.0615], ["O", 0.2321, 0.217, 0.8487], ["O", 0.3021, 0.2725, 0.1484], ["Ho", 0.8332, 0.9064, 0.4864], ["O", 0.5473, 0.5727, 0.0336], ["O", 0.8145, 0.9968, 0.3005], ["O", 0.3204, 0.456, 0.9309], ["O", 0.6069, 0.8507, 0.858], ["Ho", 0.7208, 0.511, 0.1021], ["Ho", 0.8326, 0.4048, 0.5211], ["O", 0.0836, 0.1643, 0.0554], ["O", 0.8719, 0.1169, 0.9345], ["O", 0.7518, 0.3423, 0.702], ["O", 0.0116, 0.9666, 0.4862], ["O", 0.5289, 0.0951, 0.3685], ["Ho", 0.1742, 0.3359, 0.0058], ["O", 0.4276, 0.0664, 0.6434], ["Ho", 0.7219, 0.1553, 0.3687], ["Ho", 0.0691, 0.1085, 0.8458], ["O", 0.8274, 0.2079, 0.1875], ["O", 0.5493, 0.8255, 0.2808], ["O", 0.9947, 0.4647, 0.4202], ["O", 0.0535, 0.6822, 0.337], ["O", 0.6182, 0.605, 0.2683], ["O", 0.6317, 0.3121, 0.4895], ["O", 0.7761, 0.7733, 0.3594], ["O", 0.4287, 0.3227, 0.3452], ["O", 0.6569, 0.025, 0.0789], ["Ho", 0.1747, 0.6108, 0.1965], ["O", 0.6228, 0.5836, 0.7653], ["Ho", 0.497, 0.9585, 0.0026], ["Ca", 0.2258, 0.3566, 0.6972], ["O", 0.6891, 0.8067, 0.5981], ["Ho", 0.8696, 0.6162, 0.3239], ["O", 0.0848, 0.4324, 0.8669], ["Ho", 0.4178, 0.1759, 0.8231], ["O", 0.7958, 0.4401, 0.2929], ["O", 0.7994, 0.388, 0.9719], ["O", 0.707, 0.0493, 0.5404], ["Ho", 0.5035, 0.6899, 0.8759], ["O", 0.2085, 0.5435, 0.6293], ["O", 0.7303, 0.5649, 0.5103], ["Ho", 0.5828, 0.4386, 0.6539], ["O", 0.1474, 0.6911, 0.0239], ["O", 0.9192, 0.5204, 0.6672], ["O", 0.8602, 0.8948, 0.0552], ["O", 0.873, 0.9844, 0.7062], ["Ho", 0.7234, 0.8713, 0.2018], ["O", 0.2405, 0.022, 0.3915], ["O", 0.4367, 0.3186, 0.6864], ["Ca", 0.2082, 0.5897, 0.8491], ["O", 0.0974, 0.9421, 0.1846], ["O", 0.9305, 0.7472, 0.5658], ["Ho", 0.5846, 0.9533, 0.6664], ["O", 0.9917, 0.2288, 0.7038], ["O", 0.2452, 0.2666, 0.514], ["Ho", 0.9329, 0.055, 0.1274], ["O", 0.6094, 0.3519, 0.1618], ["O", 0.3424, 0.519, 0.2169], ["Ho", 0.7981, 0.1564, 0.6708], ["O", 0.5122, 0.232, 0.9807]]}, "run_times": ["r²SCAN and HSE06 on the channel's crystal in our DFT code (4 atoms): 11 s on 16 vCPUs (Intel Xeon).", "melt, quench and vibrations of the glass with PET-MAD, 6 runs (98 atoms): 780 to 1,859 s each on 4 vCPUs (AMD EPYC, Intel Xeon).", "r²SCAN relaxation of the glass in our DFT code, 6 runs (98 atoms): 123 to 684 s each on 16 vCPUs (AMD EPYC).", "levels of the glass in our DFT code, once with HSE06 and twice with dielectric-dependent PBE0, 6 runs (98 atoms): 219 to 588 s each on 16 vCPUs (AMD EPYC, Intel Xeon).", "melt and quench of the insulator on the channel with PET-MAD, 10 runs (280 atoms): 613 to 1,698 s each on 16 vCPUs (AMD EPYC, Intel Xeon).", "r²SCAN relaxation of the stack in our DFT code, 10 runs (370 atoms): 505 to 1,003 s each on 16 vCPUs (AMD EPYC, Intel Xeon)."]}